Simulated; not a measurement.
{"fragment": "H", "formula": "H", "covered_by": "I*, 5 in the cell, or 5.1 a nm²", "face": "CsCl-type RuSi(110)", "about": "Part of a network of reactions for the thermal atomic layer deposition of RuSi on itself. The slab was cut from the crystal at rev-vdW-DF2's lattice (a = 2.931 Å), and is 6.3 Å thick, with its lowest 50% of atoms held and Ru and Si outermost. In rev-vdW-DF2 it had the lowest surface energy of 8 endings of 5 low-index faces that aren't polar, each in its smallest cell, at chemical potentials midway between those of the film's equilibria with its two neighbouring solids. In rev-vdW-DF2's tests of this slab with Cl, CO and an adatom, a finer k-mesh than the energies' moved an energy of adsorption by up to 0.03 eV (1.5%), a wider cell (where the site was the same) by 0.02 eV (1.1%), and more held layers by 0.04 eV (2.2%), where the percentages are of those energies' mean size. The film is taken to be this form of the crystal, though it may grow in another, or be amorphous.", "method": "Plane-wave PAW DFT in our DFT code. rev-vdW-DF2 made the structures and vibrations, from starts that learned potentials proposed, and r²SCAN+rVV10, optB88-vdW and RPBE are single points on those structures. optB88-vdW is close kin to rev-vdW-DF2, so their agreement shows little. RPBE has no dispersion, so it binds large fragments too weakly, to the slab and to each other. A star marks what is adsorbed. Energies are electronic, with no zero-point energy unless they say so. PET-MAD ran with D3 dispersion. The slab is Ru32Si32, with its lowest 32 atoms held, in a cell of 0.97 nm² by 22.5 Å, with a dipole correction. Its k-mesh is 2×2 shifted for structures and 3×3 for energies, which are extrapolated from a Gaussian smearing of 0.2 eV. Each energy had a search for lower electronic states. rev-vdW-DF2's also tested for a magnet, and the other methods have spin only where it found one. In a bond or a structure the slab's atoms are marked (s) and the layer's (l), and z is from the slab's highest atom under the layer alone. Atoms count as bonded within 1.22 times the sum of their covalent radii plus 0.1 Å, and hollows of different stacking aren't told apart. Wavenumbers are with the slab held still, so by the reduced mass the stretch of a bond to one of its atoms is too low, by up to about half where that atom is much the lighter. The layer is held still too, so the stretch of a heavy atom's bond to one of its light atoms can be several times too low. The layer's copies are spectators, and whatever the equation names is added to them. Every structure has that same count, which stay whole on the slab but are arranged anew, and its energy is taken against the layer alone, as its own search arranged it, which needn't be the lowest way. What is added can squeeze the spectators into the rest of a small cell, which can cost more than on a wide face at this coverage. Only a metal atom that is added, bare or in a complex, may bond to spectators, and not if one of its ligands is their like. Any other bond to one counts as another species, and so as another step. Whether such a layer would form, or last at a process's temperature, isn't tested here.", "the_layer_alone_in_rev-vdW-DF2": {"copies_by_their_bonds": {"I to 2 Ru and 1 Si": 3, "I to 1 Ru": 1, "I to 1 Ru and 1 Si": 1}}, "known_errors": ["Against 9 binding energies of H, O and small molecules on Ru, Rh and Ir, derived from measurements, the mean absolute error was 0.33 eV (29% of the mean size) in rev-vdW-DF2, 0.49 (43%) in r²SCAN+rVV10, 0.33 (29%) in optB88-vdW and 0.29 (25%) in RPBE. In rev-vdW-DF2, all of them were too strong. RPBE's error is mostly that of NH₃ and two alkanes, which it binds too weakly or not at all. In rev-vdW-DF2, 7 differences between them of over 0.2 eV (0.61 on average) were 25% off, and 100% had the right sign. So rev-vdW-DF2 missed our pass mark (0.2 eV and 25%, with differences under 50% off and 85% right in sign). Trends between faces are barely tested. No measured case had a halogen, a precursor or a large ligand, or was on Mo or a compound.", "That check is of clean faces. Among spectators only two values were checked, water's binding among O on Ru and CO's barrier to burning among O on Rh (with 0.44 of a layer, against the measured 0.5), and the mean absolute error was 0.18 eV (20% of the mean size) in rev-vdW-DF2, 0.33 (37%) in r²SCAN+rVV10, 0.18 (21%) in optB88-vdW and 0.27 (30%) in RPBE. These are too few for a pass.", "A lower arrangement may exist. A fragment that is no step's reactant has seldom had such a start.", "Of 161 random states and tops on covered faces, a search twice as long from another seed found one lower by over 0.1 eV for 29 (18%), by 1.12 eV at most, and only a higher one for 25. It found one for 1 of the 2 that had none.", "In 14 random cases with no spin in the narrower cells, VASP's r²SCAN+rVV10 gave the saddles' heights over their two ends within 0.008 eV of this program's on average (1.0% of their mean size), and 0.04 eV at worst."], "search": "The learned potential PET-MAD relaxed 72 starts, and then 32 changes to the lowest. Some were set aside, as it bonded to a spectator (14 starts). Another learned potential relaxed the lowest again. DFT relaxed 5 of the proposed structures.", "reaction": "0.5 H2(g) → H*", "its_energy_eV": {"covered": {"rev-vdW-DF2": 0.08, "r²SCAN+rVV10": 0.12, "optB88-vdW": 0.05, "RPBE": 0.23, "range": "0.18 eV, 150% of their mean size (0.07 eV without RPBE)", "signs": "agree"}, "clean": {"rev-vdW-DF2": -0.22, "r²SCAN+rVV10": -0.28, "optB88-vdW": -0.19, "RPBE": -0.09}}, "rise_from_the_clean_face_eV": {"rev-vdW-DF2": 0.3, "r²SCAN+rVV10": 0.4, "optB88-vdW": 0.24, "RPBE": 0.32, "range": "0.16 eV, 51% of their mean size (0.16 eV without RPBE)", "signs": "agree"}, "in_rev-vdW-DF2": {"bonded": "H to 1 Ru", "bonded_on_the_clean_face": "H to 1 Ru", "bonds_to_the_slab_Å": {"H1–Ru(s)": [1.63]}, "bader_charge_e": -0.13, "work_function_eV": {"the_layer_alone": 5.14, "with_it": 5.3}, "wavenumbers_cm-1": "328 572 1900", "to_the_nearest_spectators_Å": ["H1–I(l) 3.39", "H1–I(l) 3.41", "H1–I(l) 4.10"], "structure_Å": "H1 0.00 0.00 1.42; Ru(s) 0.04 -0.10 -0.21; I(l) -1.68 -2.72 2.54; I(l) -2.98 1.35 2.41; I(l) 3.88 -1.06 2.19"}, "run_times": ["a search for a fragment's layers with the learned potential PET-MAD (74 atoms): 927 s on 16 vCPUs (AMD EPYC).", "anneals by molecular dynamics, and relaxations with a learned potential, and not DFT (69 atoms): 64 s on one shared H100.", "relaxations with a learned potential, and not DFT, 2 runs (69 to 70 atoms): 1 to 2 s each on one shared H100.", "rev-vdW-DF2 relaxation of a slab in our DFT code, 10 runs (69 to 70 atoms): 42 to 274 s each on 16 vCPUs (AMD EPYC, Intel Xeon).", "rev-vdW-DF2 single point on a slab in our DFT code, with a search for lower electronic states, 3 runs (69 to 70 atoms): 16 to 209 s each on 16 vCPUs (AMD EPYC, Intel Xeon).", "a search for a fragment's poses with the learned potential PET-MAD (65 atoms): 61 s on 16 vCPUs (AMD EPYC).", "a search for a fragment's poses among spectators with the learned potential PET-MAD (70 atoms): 152 s on 16 vCPUs (AMD EPYC).", "r²SCAN+rVV10 single point on a slab in our DFT code, with a search for lower electronic states, 2 runs (69 to 70 atoms): 209 to 245 s each on 16 vCPUs (Intel Xeon).", "optB88-vdW single point on a slab in our DFT code, with a search for lower electronic states, 2 runs (69 to 70 atoms): 42 to 51 s each on 16 vCPUs (AMD EPYC, Intel Xeon).", "RPBE single point on a slab in our DFT code, with a search for lower electronic states, 2 runs (69 to 70 atoms): 29 to 35 s each on 16 vCPUs (AMD EPYC, Intel Xeon).", "rev-vdW-DF2 force constants of an adsorbate by finite differences in our DFT code (70 atoms): 225 s on 16 vCPUs (Intel Xeon)."]}